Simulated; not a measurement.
{"material": "amorphous Ga₀.₈Hf₀.₂O₁.₆ on monolayer WSe₂", "family": "amorphous insulators on monolayer channels", "design": {"channel": "WSe2", "host": "Ga", "guest": "Hf", "share": 0.2, "nitrogen": 0}, "what": "one periodic stack of amorphous Ga₀.₈Hf₀.₂O₁.₆ and monolayer WSe₂, with two interfaces", "formula": "Ga44Hf11W12H8O92Se24", "method": "A stack is periodic, with one perfect trigonal prismatic sheet of 12 formula units between the two faces of a film of the insulator. The film was melted and quenched alone by the learned potential PET-MAD, with every mass set to 25 u, and four hydrogens on each face, which extra anions balance (two H₂O in an oxide). Restraints kept it within 21 Å, the anions apart, and each hydrogen on an anion near its face. That potential, with D3's dispersion, laid the sheet on the film and set the stack's height. Then r²SCAN+rVV10 relaxed its atoms for up to about eight steps at Γ, and r²SCAN at one other k-point lined up the sheet and the film's middle by the potentials at their atoms. The insulator's edges are medians over 6 cells of the glass alone, which PET-MAD quenched and r²SCAN relaxed. They are from PBE0 with 1/ε∞ of exact exchange, in one snapshot of PET-MAD's zero-point and 300 K vibrations. The sheet is cut from the 2H crystal, as r²SCAN+rVV10 relaxes that. Its edges are the free sheet's in HSE06, each moved as spin–orbit coupling moves r²SCAN's. The code is our DFT code, but for the crystal, the spin–orbit shifts and the glass's ε∞, which are VASP's.", "check_against_measurements": {"summary": "This method failed its check, against 20 barriers for holes by photoemission on MoS₂ and WS₂ of one or more layers. A change of insulator was 1.31 eV off (root mean square), where 0.5 was allowed and predicting no change gives 1.28. The values were 1.0 eV off, and the worst, one each of TiO₂ and ZnO, 2.5 eV. Three changes of channel on silica were 0.95 eV off, against 0.57. Six conduction edges by internal photoemission were from 0.4 eV too low to 1.4 eV too high. These figures are from before hydrogen was tethered to the anions in the melt. The channel's gap, which the barrier for electrons subtracts, is unchecked, as are the density, the permittivity and the bonds.", "properties": {}}, "caveats": ["The barriers rest on the dipoles of the film's faces, which the potential and the assumed amount of hydrogen set, and the standard errors leave that out. The potential feels no long-range field, and nothing keeps a film unpolarised. So a stack's barriers are for the film's middle, between faces whose own can differ by 2 eV. An insulator that is grown on a sheet may meet it quite differently, and its screening of the sheet's gap isn't included.", "A stack has a gap if r²SCAN gives it over 0.3 eV at its one k-point. The others are averaged in, and the mean is unsound if they are the majority.", "By our own rule, a cell is partly crystallised if its cations' strongest Bragg peak is over half a perfect crystal's. Glassy ones have 0.15 to 0.4 of it, and some lie between.", "The hybrid's gaps of these glasses can miss those of real films by about 2 eV either way. Silica's is 9.9 eV against a measured 8.9 (Afanas'ev and Stesmans, 2000).", "The quick quench leaves defects in some films, such as molecules of water, or silicon with under four anions."], "this_stack": {"electron_barrier_ev": 0.258, "hole_barrier_ev": 3.054, "r2scan_gap_at_one_k_point_ev": 1.905}, "mean_of_all_stacks": {"electron_barrier_ev": -0.047, "hole_barrier_ev": 3.36, "percent_with_a_gap": 100.0}, "partly_crystallised": false, "strongest_bragg_peak_of_the_cations": 0.253, "closest_pair_across_without_hydrogen": {"atoms": "Se–O", "angstrom": 2.94}, "hydrogens_on_no_anion": 0, "oxygens_with_two_or_more_hydrogens": 0, "quench_ps": 14.4, "structure_from_learned_potential": {"lattice_angstrom": [[11.424, 0.0, 0.0], [-5.712, 9.894, 0.0], [0.0, 0.0, 26.218]], "sites_fractional": [["W", 0.1546, 0.6468, 0.0649], ["Se", 0.8221, 0.3145, 0.0016], ["Se", 0.8216, 0.3139, 0.1291], ["W", 0.3221, 0.98, 0.0645], ["Se", 0.9881, 0.6465, 0.0014], ["Se", 0.9891, 0.6479, 0.1286], ["W", 0.1544, 0.1474, 0.0652], ["Se", 0.8202, 0.8129, 0.0019], ["Se", 0.8227, 0.8146, 0.129], ["W", 0.3204, 0.4791, 0.0663], ["Se", 0.9882, 0.1475, 0.0017], ["Se", 0.9882, 0.1476, 0.1289], ["W", 0.4888, 0.8146, 0.0657], ["Se", 0.1558, 0.4799, 0.002], ["Se", 0.1539, 0.4807, 0.129], ["W", 0.4886, 0.3137, 0.0654], ["Se", 0.1552, 0.9806, 0.0013], ["Se", 0.1544, 0.9801, 0.1274], ["W", 0.6561, 0.6474, 0.0663], ["Se", 0.3216, 0.314, 0.0026], ["Se", 0.3215, 0.3128, 0.1291], ["W", 0.8221, 0.9808, 0.0654], ["Se", 0.4879, 0.6466, 0.0044], ["Se", 0.4884, 0.6473, 0.1295], ["W", 0.6559, 0.148, 0.0652], ["Se", 0.3229, 0.8132, 0.0013], ["Se", 0.3212, 0.8129, 0.1277], ["W", 0.8224, 0.4806, 0.0655], ["Se", 0.4893, 0.1479, 0.0016], ["Se", 0.488, 0.1464, 0.1282], ["W", 0.9876, 0.8131, 0.0648], ["Se", 0.6556, 0.4812, 0.0026], ["Se", 0.6553, 0.4799, 0.1292], ["W", 0.9878, 0.3138, 0.0654], ["Se", 0.6551, 0.9805, 0.002], ["Se", 0.6555, 0.9814, 0.1289], ["Ga", 0.7902, 0.5011, 0.7197], ["O", 0.5114, 0.3062, 0.8419], ["Ga", 0.9228, 0.3695, 0.399], ["Ga", 0.5179, 0.7602, 0.3136], ["O", 0.7052, 0.3002, 0.5775], ["Ga", 0.0102, 0.2618, 0.732], ["O", 0.963, 0.6572, 0.4905], ["O", 0.3843, 0.3371, 0.7048], ["Ga", 0.3621, 0.176, 0.3403], ["Ga", 0.6713, 0.0122, 0.7652], ["O", 0.9944, 0.2561, 0.403], ["Hf", 0.3449, 0.6289, 0.5883], ["O", 0.4647, 0.0556, 0.5833], ["O", 0.529, 0.761, 0.8964], ["O", 0.9881, 0.4739, 0.3381], ["O", 0.6398, 0.3428, 0.7478], ["Ga", 0.978, 0.6305, 0.3232], ["O", 0.9863, 0.1399, 0.5523], ["O", 0.5504, 0.9095, 0.7167], ["Ga", 0.9482, 0.4177, 0.8121], ["O", 0.4809, 0.2869, 0.6192], ["O", 0.3889, 0.7558, 0.3676], ["O", 0.3433, 0.2166, 0.4066], ["Ga", 0.0187, 0.4845, 0.6256], ["O", 0.4037, 0.4662, 0.4382], ["O", 0.1996, 0.5927, 0.6425], ["O", 0.4013, 0.7046, 0.7951], ["O", 0.1085, 0.1945, 0.7036], ["O", 0.375, 0.5962, 0.2916], ["Ga", 0.5918, 0.6057, 0.6612], ["O", 0.9408, 0.6027, 0.5997], ["O", 0.6329, 0.7087, 0.3656], ["O", 0.9674, 0.371, 0.5661], ["O", 0.1723, 0.7143, 0.3043], ["O", 0.6698, 0.4915, 0.6645], ["Ga", 0.576, 0.8121, 0.52], ["Ga", 0.3835, 0.4726, 0.7394], ["Ga", 0.2197, 0.9215, 0.6421], ["O", 0.6245, 0.3106, 0.4775], ["O", 0.7829, 0.2054, 0.2854], ["O", 0.7402, 0.2558, 0.3876], ["Ga", 0.1823, 0.2627, 0.5334], ["Hf", 0.4798, 0.2213, 0.6946], ["O", 0.8481, 0.416, 0.6657], ["O", 0.8153, 0.1657, 0.7361], ["O", 0.0763, 0.8639, 0.6878], ["O", 0.3023, 0.9416, 0.2248], ["Hf", 0.6413, 0.1029, 0.335], ["Ga", 0.944, 0.0019, 0.5042], ["O", 0.3847, 0.3256, 0.5293], ["Hf", 0.5321, 0.9644, 0.6334], ["Ga", 0.7757, 0.4938, 0.4849], ["O", 0.2488, 0.5198, 0.7317], ["O", 0.6655, 0.7746, 0.2715], ["O", 0.3424, 0.8748, 0.6634], ["O", 0.1945, 0.2899, 0.6032], ["O", 0.5232, 0.0343, 0.408], ["Hf", 0.2026, 0.3008, 0.42], ["O", 0.3534, 0.443, 0.8095], ["O", 0.1447, 0.5974, 0.4182], ["O", 0.2748, 0.0992, 0.6606], ["O", 0.9068, 0.4183, 0.4655], ["O", 0.2246, 0.9854, 0.3319], ["Ga", 0.8, 0.2095, 0.5566], ["Ga", 0.701, 0.8593, 0.4108], ["O", 0.0027, 0.73, 0.3805], ["Ga", 0.4243, 0.8564, 0.427], ["Ga", 0.8302, 0.88, 0.5922], ["O", 0.1863, 0.8607, 0.574], ["O", 0.9369, 0.9369, 0.7461], ["Ga", 0.9261, 0.0772, 0.3789], ["Hf", 0.2073, 0.5844, 0.3506], ["Ga", 0.554, 0.5232, 0.3975], ["O", 0.5951, 0.1434, 0.6767], ["O", 0.9471, 0.9178, 0.8651], ["Hf", 0.1538, 0.059, 0.7289], ["O", 0.4893, 0.6299, 0.5334], ["O", 0.4765, 0.1213, 0.3139], ["Ga", 0.7838, 0.7454, 0.3146], ["O", 0.5113, 0.432, 0.3374], ["Ga", 0.7844, 0.2251, 0.6704], ["Ga", 0.5562, 0.7508, 0.8286], ["O", 0.2562, 0.7981, 0.7579], ["Ga", 0.367, 0.9662, 0.7926], ["O", 0.5572, 0.8207, 0.4514], ["O", 0.6427, 0.6398, 0.8256], ["O", 0.2008, 0.5988, 0.5391], ["Ga", 0.3447, 0.9185, 0.5347], ["O", 0.9511, 0.8682, 0.5465], ["O", 0.3839, 0.0827, 0.5007], ["Ga", 0.1251, 0.9542, 0.8424], ["O", 0.8703, 0.9569, 0.4394], ["O", 0.8415, 0.6359, 0.2907], ["Hf", 0.3282, 0.9111, 0.294], ["O", 0.1647, 0.097, 0.8021], ["O", 0.5153, 0.917, 0.2937], ["O", 0.2809, 0.9536, 0.853], ["Hf", 0.5162, 0.2425, 0.548], ["O", 0.8135, 0.6754, 0.7359], ["Hf", 0.8336, 0.7929, 0.798], ["O", 0.2882, 0.8235, 0.4709], ["Ga", 0.7546, 0.471, 0.606], ["O", 0.7493, 0.9068, 0.5385], ["Ga", 0.5116, 0.4971, 0.5025], ["O", 0.1409, 0.1338, 0.4807], ["Hf", 0.3719, 0.7295, 0.7107], ["Ga", 0.5033, 0.4689, 0.8474], ["Ga", 0.0669, 0.9252, 0.3719], ["O", 0.1042, 0.1208, 0.3748], ["Ga", 0.2373, 0.5258, 0.8038], ["O", 0.9377, 0.99, 0.643], ["Ga", 0.6506, 0.1776, 0.4497], ["O", 0.5601, 0.0676, 0.802], ["O", 0.4315, 0.518, 0.6235], ["O", 0.4754, 0.4876, 0.9133], ["O", 0.7566, 0.7448, 0.6393], ["O", 0.7451, 0.0964, 0.6158], ["Ga", 0.2656, 0.0829, 0.4562], ["O", 0.4517, 0.8385, 0.5568], ["O", 0.1324, 0.918, 0.4369], ["O", 0.3578, 0.0882, 0.7481], ["O", 0.5231, 0.6369, 0.7197], ["O", 0.9116, 0.9066, 0.3403], ["Ga", 0.3539, 0.3347, 0.6327], ["O", 0.9806, 0.2958, 0.6617], ["O", 0.0076, 0.779, 0.8138], ["Ga", 0.1022, 0.7333, 0.4405], ["Ga", 0.6346, 0.2577, 0.8089], ["O", 0.9432, 0.5313, 0.7599], ["Ga", 0.009, 0.743, 0.553], ["O", 0.0541, 0.3428, 0.7941], ["O", 0.6734, 0.4959, 0.545], ["O", 0.6669, 0.5627, 0.4524], ["O", 0.23, 0.4169, 0.357], ["O", 0.7382, 0.9992, 0.3643], ["Ga", 0.0221, 0.1713, 0.6289], ["O", 0.7176, 0.1167, 0.499], ["Ga", 0.0901, 0.69, 0.7873], ["O", 0.7132, 0.8975, 0.8027], ["O", 0.4787, 0.761, 0.6412], ["Ga", 0.0631, 0.4606, 0.5056], ["O", 0.2903, 0.2531, 0.291], ["O", 0.1159, 0.5737, 0.833], ["O", 0.1562, 0.3695, 0.4856], ["Ga", 0.8982, 0.8266, 0.6878], ["Ga", 0.3674, 0.4384, 0.3114], ["O", 0.7902, 0.3261, 0.8434], ["H", 0.2398, 0.9551, 0.2045], ["H", 0.1944, 0.2039, 0.2993], ["H", 0.8571, 0.2969, 0.2874], ["H", 0.7056, 0.8512, 0.2487], ["H", 0.419, 0.2312, 0.8414], ["H", 0.9437, 0.0, 0.8692], ["H", 0.4906, 0.5792, 0.9157], ["H", 0.611, 0.8273, 0.9128]]}, "structure_after_r2scan": {"lattice_angstrom": [[11.424, 0.0, 0.0], [-5.712, 9.894, 0.0], [0.0, 0.0, 26.218]], "sites_fractional": [["W", 0.1323, 0.6096, 0.0705], ["Se", 0.7991, 0.2771, 0.007], ["Se", 0.799, 0.2768, 0.1348], ["W", 0.2998, 0.943, 0.0705], ["Se", 0.9652, 0.6095, 0.0069], ["Se", 0.966, 0.6098, 0.1345], ["W", 0.1327, 0.1106, 0.0708], ["Se", 0.7978, 0.7757, 0.0072], ["Se", 0.7991, 0.7764, 0.1348], ["W", 0.2982, 0.4422, 0.0714], ["Se", 0.9654, 0.1096, 0.0072], ["Se", 0.9659, 0.1103, 0.1346], ["W", 0.4655, 0.7771, 0.0715], ["Se", 0.1326, 0.4426, 0.0071], ["Se", 0.1314, 0.4431, 0.1347], ["W", 0.4659, 0.2769, 0.0706], ["Se", 0.1324, 0.9432, 0.007], ["Se", 0.1318, 0.9428, 0.1338], ["W", 0.6322, 0.6092, 0.0714], ["Se", 0.299, 0.2771, 0.007], ["Se", 0.2994, 0.276, 0.1348], ["W", 0.7992, 0.9431, 0.0711], ["Se", 0.4649, 0.6105, 0.0092], ["Se", 0.4653, 0.6097, 0.1353], ["W", 0.6329, 0.111, 0.0708], ["Se", 0.2998, 0.7764, 0.0067], ["Se", 0.298, 0.7749, 0.1341], ["W", 0.7989, 0.4431, 0.071], ["Se", 0.4661, 0.1102, 0.0067], ["Se", 0.4664, 0.1107, 0.1341], ["W", 0.965, 0.7758, 0.0707], ["Se", 0.6328, 0.4438, 0.0071], ["Se", 0.6321, 0.4422, 0.1349], ["W", 0.9651, 0.2765, 0.0709], ["Se", 0.6324, 0.9432, 0.0077], ["Se", 0.6327, 0.9443, 0.1349], ["Ga", 0.792, 0.51, 0.7178], ["O", 0.5049, 0.3093, 0.8354], ["Ga", 0.9417, 0.3914, 0.4004], ["Ga", 0.5459, 0.7748, 0.3047], ["O", 0.7115, 0.3109, 0.5751], ["Ga", 0.015, 0.2714, 0.7318], ["O", 0.9681, 0.6677, 0.4889], ["O", 0.395, 0.3499, 0.7032], ["Ga", 0.3603, 0.1735, 0.3396], ["Ga", 0.6743, 0.0193, 0.7638], ["O", 0.0091, 0.273, 0.4042], ["Hf", 0.3525, 0.639, 0.5859], ["O", 0.472, 0.0653, 0.5813], ["O", 0.5196, 0.7519, 0.8958], ["O", 0.9978, 0.4816, 0.336], ["O", 0.6433, 0.3492, 0.7445], ["Ga", 0.9876, 0.6367, 0.3186], ["O", 0.9938, 0.1486, 0.552], ["O", 0.5553, 0.9169, 0.7146], ["Ga", 0.9501, 0.4286, 0.8104], ["O", 0.4856, 0.2931, 0.618], ["O", 0.3513, 0.7895, 0.3666], ["O", 0.3507, 0.2267, 0.4051], ["Ga", 0.026, 0.4942, 0.625], ["O", 0.4144, 0.4791, 0.4371], ["O", 0.2074, 0.6015, 0.6413], ["O", 0.4046, 0.7142, 0.7933], ["O", 0.1158, 0.2054, 0.704], ["O", 0.3863, 0.6173, 0.2955], ["Ga", 0.5966, 0.6166, 0.6597], ["O", 0.9469, 0.6125, 0.598], ["O", 0.6408, 0.7328, 0.3614], ["O", 0.9758, 0.3804, 0.566], ["O", 0.171, 0.7115, 0.2968], ["O", 0.6783, 0.5065, 0.6616], ["Ga", 0.5813, 0.8247, 0.516], ["Ga", 0.3863, 0.48, 0.739], ["Ga", 0.2214, 0.9277, 0.6421], ["O", 0.6296, 0.3226, 0.4759], ["O", 0.788, 0.23, 0.2838], ["O", 0.7579, 0.2741, 0.3873], ["Ga", 0.1881, 0.271, 0.533], ["Hf", 0.4808, 0.2246, 0.6934], ["O", 0.8522, 0.4242, 0.6636], ["O", 0.8194, 0.1733, 0.7351], ["O", 0.077, 0.8675, 0.6876], ["O", 0.319, 0.9395, 0.2299], ["Hf", 0.6544, 0.1225, 0.3347], ["Ga", 0.9491, 0.0113, 0.5032], ["O", 0.3925, 0.3362, 0.528], ["Hf", 0.5382, 0.9729, 0.6316], ["Ga", 0.7821, 0.5047, 0.4841], ["O", 0.2511, 0.5263, 0.7307], ["O", 0.6841, 0.7763, 0.2655], ["O", 0.3487, 0.8855, 0.6611], ["O", 0.2024, 0.2994, 0.6027], ["O", 0.539, 0.0549, 0.4085], ["Hf", 0.2132, 0.3142, 0.4197], ["O", 0.3562, 0.4541, 0.8092], ["O", 0.1355, 0.5852, 0.4194], ["O", 0.2758, 0.1054, 0.6602], ["O", 0.9068, 0.4238, 0.468], ["O", 0.228, 0.9874, 0.3319], ["Ga", 0.8076, 0.2204, 0.5562], ["Ga", 0.7086, 0.8805, 0.4076], ["O", 0.0157, 0.7342, 0.3777], ["Ga", 0.4286, 0.8792, 0.4261], ["Ga", 0.8359, 0.8942, 0.5911], ["O", 0.19, 0.8709, 0.5734], ["O", 0.9384, 0.9454, 0.7452], ["Ga", 0.9393, 0.0955, 0.3795], ["Hf", 0.2106, 0.596, 0.3493], ["Ga", 0.5654, 0.5426, 0.3966], ["O", 0.5998, 0.1512, 0.6754], ["O", 0.9501, 0.9204, 0.8651], ["Hf", 0.1535, 0.0639, 0.7286], ["O", 0.4964, 0.6427, 0.5301], ["O", 0.4811, 0.1249, 0.3154], ["Ga", 0.7956, 0.7513, 0.3124], ["O", 0.5329, 0.4651, 0.3348], ["Ga", 0.7894, 0.234, 0.6699], ["Ga", 0.5569, 0.756, 0.8284], ["O", 0.2596, 0.8053, 0.7545], ["Ga", 0.3698, 0.9708, 0.7912], ["O", 0.5586, 0.8326, 0.4467], ["O", 0.6443, 0.646, 0.8242], ["O", 0.2052, 0.6106, 0.5384], ["Ga", 0.348, 0.9277, 0.5343], ["O", 0.9542, 0.8768, 0.5454], ["O", 0.3852, 0.0908, 0.4999], ["Ga", 0.1266, 0.9576, 0.8416], ["O", 0.8757, 0.9714, 0.4385], ["O", 0.8484, 0.6398, 0.2883], ["Hf", 0.3372, 0.9079, 0.3001], ["O", 0.1696, 0.1027, 0.8016], ["O", 0.5338, 0.9267, 0.2979], ["O", 0.2789, 0.95, 0.8507], ["Hf", 0.521, 0.2511, 0.5462], ["O", 0.8123, 0.6829, 0.7351], ["Hf", 0.8341, 0.8007, 0.7976], ["O", 0.2898, 0.8303, 0.4708], ["Ga", 0.7611, 0.4801, 0.6045], ["O", 0.7538, 0.9167, 0.5365], ["Ga", 0.521, 0.5087, 0.5019], ["O", 0.1468, 0.144, 0.4795], ["Hf", 0.3759, 0.7365, 0.7091], ["Ga", 0.5053, 0.4749, 0.8472], ["Ga", 0.071, 0.9292, 0.3712], ["O", 0.1128, 0.1311, 0.3736], ["Ga", 0.2398, 0.5358, 0.8028], ["O", 0.947, 0.001, 0.642], ["Ga", 0.6689, 0.1976, 0.4492], ["O", 0.5631, 0.0757, 0.7995], ["O", 0.4399, 0.5287, 0.62], ["O", 0.4809, 0.4834, 0.9138], ["O", 0.7587, 0.7604, 0.6387], ["O", 0.7516, 0.1064, 0.6149], ["Ga", 0.2689, 0.0915, 0.4545], ["O", 0.4571, 0.8481, 0.5544], ["O", 0.1354, 0.9249, 0.4362], ["O", 0.3597, 0.0938, 0.7473], ["O", 0.5234, 0.6444, 0.7175], ["O", 0.9165, 0.9091, 0.3409], ["Ga", 0.3632, 0.3467, 0.6314], ["O", 0.9868, 0.305, 0.6614], ["O", 0.009, 0.7868, 0.8102], ["Ga", 0.1079, 0.7386, 0.4393], ["Ga", 0.6343, 0.2651, 0.8065], ["O", 0.946, 0.54, 0.7568], ["Ga", 0.014, 0.7531, 0.5516], ["O", 0.0557, 0.3528, 0.7935], ["O", 0.679, 0.507, 0.5436], ["O", 0.6781, 0.5784, 0.4508], ["O", 0.2408, 0.4311, 0.3566], ["O", 0.7568, 0.0238, 0.3626], ["Ga", 0.0314, 0.1825, 0.6293], ["O", 0.724, 0.1269, 0.499], ["Ga", 0.093, 0.6995, 0.7841], ["O", 0.7138, 0.9038, 0.8019], ["O", 0.4834, 0.7694, 0.639], ["Ga", 0.0702, 0.4706, 0.505], ["O", 0.3079, 0.27, 0.2917], ["O", 0.1179, 0.5845, 0.8305], ["O", 0.1674, 0.382, 0.4862], ["Ga", 0.8998, 0.8343, 0.6873], ["Ga", 0.379, 0.4545, 0.3122], ["O", 0.7903, 0.3406, 0.8408], ["H", 0.2459, 0.9162, 0.2064], ["H", 0.2098, 0.2194, 0.2929], ["H", 0.8655, 0.3195, 0.2864], ["H", 0.6934, 0.7812, 0.2288], ["H", 0.412, 0.2409, 0.8272], ["H", 0.9434, 0.9979, 0.8754], ["H", 0.492, 0.573, 0.9184], ["H", 0.5939, 0.8194, 0.9155]]}, "definitions": "The barrier for holes is the channel's valence edge less the insulator's, and that for electrons is the insulator's conduction edge less the channel's. By our own rule, the glass's valence edge passes over one filled level for every 20 anions, which in oxides usually puts it 0.2 to 0.7 eV under the highest, and with nitrogen can put it further. Its conduction edge passes over up to as many empty levels that are spread over fewer than ten atoms.", "run_times": ["r²SCAN and HSE06 on the channel in our DFT code, 2 runs (3 to 12 atoms): 24 to 45 s each on 16 vCPUs (AMD EPYC, Intel Xeon).", "melt, quench and vibrations of the glass with PET-MAD, 6 runs (117 atoms): 2,492 to 3,789 s each on 4 vCPUs (AMD EPYC).", "r²SCAN relaxation of the glass in our DFT code, 6 runs (117 atoms): 137 to 521 s each on 16 vCPUs (AMD EPYC, Intel Xeon).", "levels of the glass in our DFT code, once with HSE06 and twice with dielectric-dependent PBE0, 6 runs (117 atoms): 489 to 868 s each on 16 vCPUs (AMD EPYC).", "melt and quench of the film with PET-MAD, 16 runs (155 atoms): 986 to 3,348 s each on 4 vCPUs (AMD EPYC, Intel Xeon).", "relaxation of the sheet on the film with PET-MAD and D3, 16 runs (191 atoms): 462 to 905 s each on 4 vCPUs (AMD EPYC, Intel Xeon).", "r²SCAN+rVV10 relaxation of the stack in our DFT code, 16 runs (191 atoms): 114 to 314 s each on 16 vCPUs (AMD EPYC, Intel Xeon)."]}